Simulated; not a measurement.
{"formula": "Ti3Ni12Si", "space_group": "P4/mmm", "property": "relaxed structure and formation energy", "method": {"name": "r²SCAN", "program": "dft", "known_error": "On alloys and other crystals with few anions or none in our tests, it missed measured formation enthalpies by 0.05 eV per atom and volumes by 1.5% on average. Its competing phases and elements may have used any of our builds. Put on one zero, their energies agreed within 0.13 meV per atom in nine of ten, but about one magnetic run in fifty ended in another state."}, "notes": ["A learned potential took the relaxation's first steps, and DFT finished it. No distortion of lower symmetry was looked for, except any that an order of spins or orbitals brings, so the crystal may be unstable against one.", "The hull is built from a list of measured and predicted phases of these elements, in the same method. Most of those were relaxed by a learned potential and then loosely by DFT, which in a few left the potential's cell as it was.", "In our tests the cohesive energies of 22 transition metals missed by 0.4 eV per atom on average, and a compound carries its elements' errors in proportion.", "The states at the Fermi level are averaged over about 0.1 eV.", "A label such as Ti1 counts that element's sites, in the structure's order.", "The formation energy is relative to ω-Ti (lower in r²SCAN than its usual form), ferromagnetic fcc Ni and diamond Si.", "Our list of phases has no other structure of this formula, so none was compared."], "structure": {"cell": {"a": 3.552, "c": 14.117}, "sites": [["Ti", "1a", 0, 0, 0], ["Ti", "2g", 0, 0, 0.2546], ["Ni", "1c", 0.5, 0.5, 0], ["Ni", "1d", 0.5, 0.5, 0.5], ["Ni", "2h", 0.5, 0.5, 0.2545], ["Ni", "4i", 0, 0.5, 0.127], ["Ni", "4i", 0, 0.5, 0.3813], ["Si", "1b", 0, 0, 0.5]], "relaxed_in": "r²SCAN", "before_relaxation": {"source": "a calculated one from the Alexandria database", "space_group": "P4/mmm", "cell": {"a": 3.588, "c": 14.289}, "sites": [["Ti", "1a", 0, 0, 0], ["Ti", "2g", 0, 0, 0.2545], ["Ni", "1c", 0.5, 0.5, 0], ["Ni", "1d", 0.5, 0.5, 0.5], ["Ni", "2h", 0.5, 0.5, 0.2542], ["Ni", "4i", 0, 0.5, 0.1268], ["Ni", "4i", 0, 0.5, 0.3809], ["Si", "1b", 0, 0, 0.5]]}}, "values": {"formation_energy_eV_per_atom": -0.452, "energy_above_hull_meV_per_atom": 6, "cohesive_energy_eV_per_atom": 5.11, "band_gap_eV": 0.0, "states_at_fermi_level_per_eV_per_atom": 0.11, "unenhanced_sommerfeld_coefficient_mJ_per_K2_per_mol_of_atoms": 0.26, "density_g_per_cm3": 8.17, "volume_Å3_per_atom": 11.13, "magnetic_order": "none", "dimensions_of_bonding": 3, "is_polar": false, "nearest_neighbours_Å": {"Ni–Ni": 2.44, "Ni–Si": 2.44, "Ti–Ni": 2.51}, "neighbours": {"Ti1 and Ti2": "12 Ni at 2.51 to 2.53 Å [cuboctahedron]", "Ni1, Ni3 and Ni4": "4 Ti at 2.51 to 2.53 Å and 8 Ni at 2.51 to 2.53 Å [cuboctahedron]", "Ni2": "8 Ni at 2.44 Å and 4 Si at 2.51 Å [cuboctahedron]", "Ni5": "8 Ni (2 at 2.44, 4 at 2.51 and 2 at 2.52 Å), 2 Si at 2.44 Å and 2 Ti at 2.52 Å [cuboctahedron]", "Si": "12 Ni (8 at 2.44 and 4 at 2.51 Å) [cuboctahedron]"}, "shortest_distances_of_other_pairs_Å": {"Ti–Si": 3.46, "Ti–Ti": 3.55, "Si–Si": 3.55}, "lowest_mixture_of_other_formulas": [{"formula": "TiNi3", "space_group": "P6_3/mmc", "share_of_atoms": 0.75, "formation_energy_eV_per_atom": -0.465, "structure_is_from": "the Materials Project"}, {"formula": "Ni3Si", "space_group": "Pm-3m", "share_of_atoms": 0.25, "formation_energy_eV_per_atom": -0.437, "structure_is_from": "the Materials Project"}], "energy_above_that_mixture_meV_per_atom": 6}, "notes_on_the_results": {"notes": ["The relaxed crystal is itself among the listed phases, one from Alexandria.", "No lower state came from starting with parallel or opposed spins."]}, "run_times": {"relaxation_and_ground_state": ["The learned potential PET-OMat, first guess at the structure, which DFT may not use (16 atoms): 12 s on 4 vCPUs (AMD EPYC).", "r²SCAN single point, 7 runs (16 atoms): from 12 s (50 k-points, spin-polarised) to 37 s (196 k-points, spin-polarised, light settings) on 4 vCPUs, summing to 2.6 min.", "r²SCAN single point, 5 runs: from 14 s (32 atoms, 100 k-points, spin-polarised, light settings) to 35 s (32 atoms, 128 k-points, spin-polarised, light settings) on 16 vCPUs, summing to 1.8 min.", "r²SCAN relaxation (16 atoms, 256 k-points, 5 steps): 12 s on 16 vCPUs (AMD EPYC).", "r²SCAN single point with band energies (16 atoms, 256 k-points, bands at 141 k-points): 18 s on 16 vCPUs (AMD EPYC).", "Together these used 48 vCPU-minutes."]}}